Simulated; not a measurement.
{"film": "amorphous SiOCN with 11% H", "guest": "Al", "charge": "+1", "method": "Plane-wave PAW DFT in our DFT code, at Γ, in fixed periodic cells with one added atom of the guest. Many starts were proposed by a learned potential, and r²SCAN found every structure here, with a cutoff of 330 eV, coarse grids and a held total spin. Energies are single points at those structures, with a free spin and the program's search for lower electronic states, in r²SCAN, r²SCAN+rVV10 and PBEsol at 570 eV, and in HSE06 and DD-PBE0 at 510 eV. (The cutoffs are smooth, and the program's warnings quote their upper ends, 10% higher.) Another method may prefer another site, spin or path than r²SCAN's. DD-PBE0 is PBE0 with 1/ε∞ of exact exchange, here 0.36. A full shell with a wide gap was tested for a magnetic state only in r²SCAN. There is no spin–orbit coupling, and no thermal or zero-point term. A cell's highest filled and lowest empty Kohn–Sham levels are given where they lie at the guest, shifted for its images, which can put them outside the gap.", "cells": "The film is modelled by 5 periodic cells, with no surface, which were chosen from 12 for a low energy and a wide gap. Each was built from chosen groups, with no dangling bond, by Wooten, Winer and Weaire's bond switching on our own rough springs, at a chosen 2.25 g/cm³, so its chemistry is assumed, and a deposited film has more defects. The learned potential PET-MAD-S 1.6 then relaxed each, with or without a brief anneal, and kept whichever of 40 or more local disturbances lowered it, and r²SCAN+rVV10 relaxed it to zero stress. This record uses 3 of them.", "check_against_measurements": "This film and charge haven't been checked. In the method's main check, which it missed, singly charged ions' barriers in SiO₂ and As₂Se₃ were about a quarter too low. Six looser comparisons were from 56% too low to 31% too high, and four disputed or doubtful measurements were missed by factors of 2 to 9.", "known_errors": "Cells' barriers scatter by a median 21% of their mean. A missed chain leaves a barrier too high, and a missed site too low. Searched twice as hard from another seed, 11 barriers under 2.8 eV moved by a mean of 7% (37% at worst). Higher ones are usually too high: 11 moved by a mean of 12% (39% at worst), mostly downwards. The RPA, at r²SCAN's structures, differed from 113 full shells' barriers by a mean of 4%, and VASP's r²SCAN from 14 barriers by 1%. In cells four times as large, 9 barriers at charge +1 moved by a mean of 1.4%, and 3 other saddles weren't found again. Real films have rarer and deeper traps, and other defects, than a few small cells do.", "film_alone": {"atoms_in_a_cell": {"Si": 40, "O": 40, "N": 18, "C": 10, "H": 14}, "density_g_per_cm3": 2.35, "r²SCAN_permittivity_at_Γ_as_a_median_of_three_cells": {"static": 4.79, "optical": 2.75}, "gap_at_Γ_eV": {"r²SCAN": 4.75, "r²SCAN+rVV10": 4.66, "PBEsol": 4.15, "HSE06": 5.63, "DD-PBE0": 7.36}}, "definitions": "A cell's barrier is the highest top on the lowest chain of hops found that takes the guest from its lowest site to a site at least 10 Å away, and counts from the lowest site. The search, in r²SCAN, pulled the guest from the low sites in many directions, ran elastic bands between some of them, converged the saddles that mattered, and relaxed to both sides of each. The other methods were run only at the first site and r²SCAN's one or two highest tops, so they can miss their own highest. It's that atom's own barrier, with no field and no other defect. The charge is the whole cell's, and the barrier has no correction for its images. The film's strain energy is that of its atoms as they stand, with the guest taken away, over the untouched film. Its lasting change compares the last site with the first, each emptied and relaxed. Two of the film's atoms count as bonded up to 0.33 Å over their covalent radii's sum, unless both are Si, Ge, B or P and they share two or more N, O or C neighbours. A bond is listed as broken or made only if their distance also changes by over 0.5 Å, and a metal's contacts with metals, Si or Ge aren't listed.", "this_charge's_mean_energy_over_the_stablest_at_mid-gap_eV": {"r²SCAN": 0.0, "HSE06": 0.0}, "mean_barrier_eV": {"r²SCAN": 3.03, "r²SCAN+rVV10": 3.0, "PBEsol": 2.69, "HSE06": 3.1, "DD-PBE0": 3.27}, "methods_spread_percent_of_r²SCAN's": 19, "methods_agree_on_the_cells'_order": true, "rates": {"about": "log₁₀ of the rate a second of such a move, from each method's mean barrier, with an assumed prefactor of 10¹³ a second, no field, and the film and the charge unchanged. An error of 0.2 eV is 1.5 powers of ten at 400 °C.", "100 °C": {"r²SCAN": -27.9, "r²SCAN+rVV10": -27.5, "PBEsol": -23.3, "HSE06": -28.9, "DD-PBE0": -31.2, "r²SCAN's_slowest_and_fastest_cells": [-35.6, -22.9]}, "400 °C": {"r²SCAN": -9.7, "r²SCAN+rVV10": -9.5, "PBEsol": -7.1, "HSE06": -10.2, "DD-PBE0": -11.5, "r²SCAN's_slowest_and_fastest_cells": [-13.9, -6.9]}}, "by_cell": {"cell 1": {"search": "4 paths that a learned potential proposed, 204 pulls and 28 bands met 87 sites and 7 converged saddles, in 6,828 force calls, of which the last 3,653 gained little or nothing.", "barrier_eV": {"r²SCAN": 2.66, "r²SCAN+rVV10": 2.62, "PBEsol": 2.34, "HSE06": 2.71, "DD-PBE0": 2.84, "RPA on r²SCAN's orbitals, at Γ only, with a screening cutoff of 400 eV": 2.78}, "r²SCAN": {"lowest_site": {"film's_bonds_changed": {"broken": {"N–H": 1}}, "neighbours_Å": "H 1.55, N 1.89, O 2.01, O 2.05, O 2.36", "guest's_Bader_charge_e": 2.46, "cell's_moment_μB": 0, "film's_strain_energy_eV": 6.5, "atoms_within_3.6_Å_of_the_guest_xyz": "H 0.20 1.37 -0.68; N 0.34 -1.51 -1.10; O -0.02 0.47 1.95; O 1.69 -0.79 0.84; O -2.25 0.16 -0.72; Si 1.86 -1.95 -0.42; Si 1.29 -0.60 2.44; N -1.93 -1.71 1.26; H -1.71 -2.50 0.65; Si -0.12 -1.44 -2.74; Si -3.03 -0.58 0.55; N -0.06 0.21 -3.50; Si -1.04 0.86 3.28; O 0.82 3.46 0.36"}, "highest_top": {"distance_from_the_lowest_site_Å": 1.4, "film's_bonds_changed_since_then": "none", "neighbours_Å": "H 1.68, O 1.87, O 1.95", "guest's_Bader_charge_e": 1.98, "cell's_moment_μB": 0, "lowest_empty_level": {"over_the_film's_valence_edge_eV": 3.55, "share_on_the_guest": 0.37}, "film's_strain_energy_eV": 4.19, "atoms_within_3.6_Å_of_the_guest_xyz": "H -0.08 -1.30 -1.07; O -0.21 -0.61 1.76; O 0.38 1.91 0.13; O 1.54 -2.12 0.63; O 2.80 1.04 -0.09; Si 0.99 -1.90 2.12; Si 1.97 2.20 0.66; O -2.72 -1.13 -1.08; N 0.02 -2.87 -1.41; Si -0.73 3.23 -0.07; O -1.36 2.73 -1.46; Si -1.39 -0.42 3.06; O 1.92 1.75 2.19; Si 1.48 -3.20 -0.68"}, "hops": [{"top_eV": 2.66, "neighbours_at_the_top_Å": "H 1.68, O 1.87, O 1.95", "next_site_eV": 1.5, "neighbours_there_Å": "O 2.02", "guest_moves_Å": 1.8, "film's_largest_move_Å": 2.9}, {"top_eV": 1.91, "neighbours_at_the_top_Å": "O 2.43", "next_site_eV": 1.51, "neighbours_there_Å": "O 1.93, O 2.35", "guest_moves_Å": 4.7, "film's_largest_move_Å": 0.3, "lesser_sites_passed": 1}, {"top_eV": 1.88, "neighbours_at_the_top_Å": "O 2.05", "next_site_eV": 1.65, "neighbours_there_Å": "O 2.06, O 2.25", "guest_moves_Å": 2.9, "film's_largest_move_Å": 0.2}, {"top_eV": 1.87, "neighbours_at_the_top_Å": "none (the nearest is O at 2.75)", "next_site_eV": 1.55, "neighbours_there_Å": "O 2.04, O 2.18", "guest_moves_Å": 2.1, "film's_largest_move_Å": 0.2, "lesser_sites_passed": 1}], "film's_bonds_changed_at_the_end": {"made": {"N–H": 1}}, "lasting_change_in_the_film_eV": 0.0}}, "cell 2": {"search": "4 paths that a learned potential proposed, 304 pulls (13 of them drawing together atoms of the film that had lost a bond) and 20 bands met 111 sites and 18 converged saddles, in 10,373 force calls, of which the last 7,213 gained little or nothing.", "barrier_eV": {"r²SCAN": 2.83, "r²SCAN+rVV10": 2.8, "PBEsol": 2.45, "HSE06": 2.85, "DD-PBE0": 2.95}, "r²SCAN": {"lowest_site": {"film's_bonds_changed": {"broken": {"N–H": 1}}, "neighbours_Å": "H 1.57, N 1.86, O 1.99, N 2.11", "guest's_Bader_charge_e": 2.44, "cell's_moment_μB": 0, "film's_strain_energy_eV": 6.46, "atoms_within_3.6_Å_of_the_guest_xyz": "H -0.65 1.25 -0.69; N -0.22 -1.53 -1.03; O 0.79 -1.43 1.13; N 1.46 0.94 1.19; O -0.89 1.04 2.13; Si 0.45 -2.70 0.05; H 2.23 1.46 0.75; Si 1.91 -0.61 1.98; Si 0.46 1.96 2.27; Si -1.15 -1.80 -2.44; H 1.76 1.84 -2.46"}, "highest_top": {"distance_from_the_lowest_site_Å": 0.6, "film's_bonds_changed_since_then": "none", "neighbours_Å": "H 1.62, O 1.94, O 1.98, N 2.04", "guest's_Bader_charge_e": 1.96, "cell's_moment_μB": 0, "highest_filled_level": {"over_the_film's_valence_edge_eV": 0.48, "share_on_the_guest": 0.25}, "film's_strain_energy_eV": 4.2, "atoms_within_3.6_Å_of_the_guest_xyz": "H -0.22 -0.67 -1.47; O -0.62 0.75 1.68; O 0.96 -1.63 0.58; N 1.71 0.73 0.84; Si 0.75 1.73 1.92; H 2.41 1.22 0.28; Si 2.13 -0.89 1.48; N 0.10 -2.13 -1.74; Si 0.73 -3.00 -0.48; O -2.72 -0.55 1.84; Si -1.74 0.21 2.90; O 1.67 -1.03 2.99"}, "hops": [{"top_eV": 2.83, "neighbours_at_the_top_Å": "H 1.62, O 1.94, O 1.98, N 2.04", "next_site_eV": 1.17, "neighbours_there_Å": "O 2.03, O 2.03", "guest_moves_Å": 2.2, "film's_largest_move_Å": 2.3}, {"top_eV": 1.78, "neighbours_at_the_top_Å": "none (the nearest is O at 2.48)", "next_site_eV": 1.41, "neighbours_there_Å": "O 2.07, O 2.15", "guest_moves_Å": 3.7, "film's_largest_move_Å": 0.3}, {"top_eV": 2.14, "neighbours_at_the_top_Å": "none (the nearest is N at 2.64)", "next_site_eV": 1.65, "neighbours_there_Å": "N 2.23, N 2.26", "guest_moves_Å": 3.9, "film's_largest_move_Å": 0.7, "lesser_sites_passed": 2}, {"top_eV": 1.84, "neighbours_at_the_top_Å": "N 2.18", "next_site_eV": 1.44, "neighbours_there_Å": "O 1.96", "guest_moves_Å": 3.2, "film's_largest_move_Å": 0.7}, {"top_eV": 1.73, "neighbours_at_the_top_Å": "O 1.99, O 2.46", "next_site_eV": 1.57, "neighbours_there_Å": "O 2.01, O 2.32", "guest_moves_Å": 3.1, "film's_largest_move_Å": 0.1, "lesser_sites_passed": 1}], "film's_bonds_changed_at_the_end": {"made": {"N–H": 1}}, "lasting_change_in_the_film_eV": 0.0}}, "cell 3": {"search": "11 paths that a learned potential proposed, 321 pulls (19 of them drawing together atoms of the film that had lost a bond) and 13 bands met 113 sites and 44 converged saddles, in 13,033 force calls, of which the last 7,323 gained little or nothing.", "barrier_eV": {"r²SCAN": 3.6, "r²SCAN+rVV10": 3.58, "PBEsol": 3.3, "HSE06": 3.76, "DD-PBE0": 4.01}, "r²SCAN": {"lowest_site": {"film's_bonds_changed": {"broken": {"Si–C": 1}}, "neighbours_Å": "O 1.85, C 1.90, Si 2.38", "guest's_Bader_charge_e": 2.23, "cell's_moment_μB": 0, "lowest_empty_level": {"over_the_film's_valence_edge_eV": 3.44, "share_on_the_guest": 0.51}, "film's_strain_energy_eV": 3.05, "atoms_within_3.6_Å_of_the_guest_xyz": "O -1.38 1.07 -0.62; C 0.56 -1.28 -1.29; Si 0.30 1.30 1.98; H 0.68 -2.25 -0.79; H -0.21 -1.43 -2.06; O -1.16 2.07 1.82; Si -2.67 0.31 -1.45; O -3.01 -0.79 -0.31; Si -2.13 2.26 0.55; O 1.19 2.57 1.48; Si 2.16 -1.00 -2.17; O 0.54 0.60 3.43; O -2.06 -0.18 2.88"}, "highest_top": {"distance_from_the_lowest_site_Å": 2.6, "film's_bonds_changed_since_then": {"broken": {"Si–O": 1}}, "neighbours_Å": "O 1.74, O 1.86, Si 2.27", "guest's_Bader_charge_e": 2.38, "cell's_moment_μB": 0, "highest_filled_level": {"over_the_film's_valence_edge_eV": 0.38, "share_on_the_guest": 0.14}, "lowest_empty_level": {"over_the_film's_valence_edge_eV": 2.82, "share_on_the_guest": 0.35}, "film's_strain_energy_eV": 5.8, "atoms_within_3.6_Å_of_the_guest_xyz": "O -0.49 1.54 0.65; O 1.36 0.54 -1.15; Si -1.17 -1.18 1.55; C -0.98 -2.39 -0.45; Si 0.55 1.97 1.83; O -2.56 -0.30 1.49; O 1.00 0.69 2.75; Si 2.46 1.82 -0.46; O 1.87 2.34 0.94; H -0.59 -3.16 0.25; Si 1.82 -0.45 -2.63; Si 0.17 -2.79 -1.88; H -2.00 -2.65 -0.71; N 0.50 -1.49 -3.01; O -3.22 -0.66 -0.89; O 1.60 -2.93 -1.09"}, "hops": [{"top_eV": 0.98, "neighbours_at_the_top_Å": "O 1.89, C 1.90, O 2.05, Si 2.25", "next_site_eV": 0.12, "neighbours_there_Å": "O 1.76, C 1.95, O 1.96, Si 2.40", "guest_moves_Å": 1.1, "film's_largest_move_Å": 1.6}, {"top_eV": 3.6, "neighbours_at_the_top_Å": "O 1.74, O 1.86, Si 2.27", "next_site_eV": 2.21, "neighbours_there_Å": "O 1.71, O 1.86, Si 2.42", "guest_moves_Å": 1.8, "film's_largest_move_Å": 1.7}, {"top_eV": 3.42, "neighbours_at_the_top_Å": "O 1.74, O 2.07", "next_site_eV": 2.15, "neighbours_there_Å": "O 2.04, O 2.09", "guest_moves_Å": 2.5, "film's_largest_move_Å": 1.5, "lesser_sites_passed": 1}, {"top_eV": 2.59, "neighbours_at_the_top_Å": "O 2.09", "next_site_eV": 2.1, "neighbours_there_Å": "N 2.06, O 2.29", "guest_moves_Å": 6.3, "film's_largest_move_Å": 0.7, "lesser_sites_passed": 2}, {"top_eV": 3.44, "neighbours_at_the_top_Å": "O 1.97, N 2.07, O 2.11", "next_site_eV": 0.53, "neighbours_there_Å": "O 1.70, O 1.92, N 1.98, Si 2.36", "guest_moves_Å": 4.4, "film's_largest_move_Å": 1.7}], "film's_bonds_changed_at_the_end": {"broken": {"Si–O": 1}, "made": {"Si–C": 1}}, "lasting_change_in_the_film_eV": 0.0}}}, "run_times": ["further relaxations at one charge, in r²SCAN at the searches' cutoff, in our DFT code, 3 runs (123 atoms): 901 to 1,401 s each on 8 vCPUs (AMD EPYC).", "a stretch of the search for hops, in r²SCAN at the searches' cutoff, in our DFT code, 13 runs (123 atoms): 3 to 7,899 s each on 8 vCPUs (AMD EPYC, Intel Xeon).", "searches for saddles and their ends with a learned potential, and not DFT, 6 runs (123 atoms): 512 to 677 s each on one shared H100.", "saddles from proposed paths, in r²SCAN at the searches' cutoff, in our DFT code, 3 runs (123 atoms): 730 to 2,156 s each on 8 vCPUs (AMD EPYC).", "bands that could complete a lower chain, in r²SCAN at the searches' cutoff, in our DFT code, 2 runs (123 atoms): 61 to 62 s each on one H100.", "single points in r²SCAN, with the search for lower states, in our DFT code, 9 runs (122 to 123 atoms): 156 to 496 s each on 8 vCPUs (AMD EPYC).", "single points in r²SCAN, then r²SCAN+rVV10, then PBEsol, with the search for lower states, in our DFT code, 7 runs (123 atoms): 85 to 152 s each on 8 vCPUs (AMD EPYC, Intel Xeon).", "single points in HSE06, then DD-PBE0, with the search for lower states, in our DFT code, 7 runs (123 atoms): 14 to 22 s each on one H200.", "relaxations of the film with the guest taken out, in r²SCAN at the searches' cutoff, in our DFT code, 3 runs (122 atoms): 220 to 285 s each on 4 vCPUs (AMD EPYC, Intel Xeon).", "single point with r²SCAN, then the RPA, in our DFT code, 2 runs (123 atoms): 42 to 47 s each on one H200."]}